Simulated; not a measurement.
{"formula": "K2CaCd2S4", "space_group": "C2/m", "property": "spin–orbit splittings at the band edges", "method": {"name": "r²SCAN with spin–orbit coupling", "program": "dft", "known_error": "In our tests on 11 semiconductors with no atom heavier than tellurium, r²SCAN's split-off energies were typically 5% under the measured ones (in Carrier and Wei, arXiv:cond-mat/0403409), while its gaps are usually too narrow, and its spin splittings have had only one test against measurement (Sakano et al., arXiv:1205.3005)."}, "notes": ["The bands, and so the gap, were made self-consistent with spin–orbit coupling, with no atom moved.", "The crystal has an inversion, which with time reversal keeps every level twofold, so no band's spins are split.", "Coordinates of k are in the reciprocal axes of the conventional cell.", "The remaining notes are on the crystal's structure and ground state.", "The gap in r²SCAN+rVV10 is typically 20 to 30% too narrow, by our tests."], "structure": {"cell": {"a": 15.566, "b": 4.12, "c": 7.605, "beta": 109.45}, "sites": [["K", "4i", 0.1218, 0, 0.5421], ["Ca", "2a", 0, 0, 0], ["Cd", "4i", 0.3306, 0, 0.0171], ["S", "4i", 0.2087, 0, 0.1955], ["S", "4i", 0.4858, 0, 0.2425]], "relaxed_in": "r²SCAN+rVV10", "starting_structure": "a calculated one from the Alexandria database"}, "values": {"r²SCAN_gap_without_the_coupling_eV": 2.16, "r²SCAN_gap_with_the_coupling_eV": 2.16, "valence_top_at": "near k = (0, 0.06, 0)", "conduction_bottom_at": "Γ", "valence_spin_splitting_meV": 0, "valence_spin_splitting_coefficient_α_eV_Å": 0, "conduction_spin_splitting_meV": 0, "conduction_spin_splitting_coefficient_α_eV_Å": 0}, "ground_state": {"method": "r²SCAN+rVV10", "program": "dft", "energy_above_hull_meV_per_atom": 30, "magnetic_order": "none"}, "notes_on_the_results": {"notes": ["Without the coupling, neither edge is a threefold level that lies clear of the other bands, so no split-off energy is given."]}, "run_times": {"this_property": ["r²SCAN single point, 2 runs (9 atoms): 8 s (48 k-points) and 8 s (160 k-points) on 4 vCPUs.", "r²SCAN single point with band energies, 2 runs (9 atoms, 48 k-points): 4 s (bands at 6 k-points) and 20 s (bands at 91 k-points) on 4 vCPUs.", "r²SCAN+SOC single point with band energies (9 atoms, 48 k-points, with a search for the band edges over many further k-points): 13 s on 16 vCPUs (Intel Xeon).", "Together these used 6.1 vCPU-minutes."]}}